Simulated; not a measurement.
{"formula": "Ba5Sn2Bi5", "space_group": "C2/m", "property": "electric field gradients and quadrupole couplings", "method": {"name": "r²SCAN+rVV10", "program": "dft", "known_error": "In our tests on 74 crystals, 83 quadrupole couplings of various elements lay typically 10% from the measured ones, and within 25% four times in five, though small ones can be far off."}, "notes": ["The gradients are for atoms at rest. Vzz is the tensor's principal value of largest size. A coupling is the size of eQVzz/h, for the isotope's tabulated quadrupole moment Q (Stone, IAEA, INDC(NDS)-0833, 2021, and for Bi arXiv:2503.19488). A site's number counts its element's sites in the structure's order. The gradients are calculated with harder PAW data than usual, which can change the gradients at elements other than Bi by about a tenth.", "Spin–orbit coupling is left out, which can move the gradients at and beside Sn and Bi. In our tests it moved some heavy elements' by next to nothing, and Bi's in Bi₂Se₃ by over half."], "caution": "Some of these results are doubtful; see the notes after them.", "values": {"sites": {"Ba1": {"Vzz_1e21_V_per_m2": -1.79, "asymmetry": 0.87, "isotope": "137Ba", "quadrupole_coupling_size_MHz": 10.2, "highest_NQR_line_MHz": 5.72}, "Ba2": {"Vzz_1e21_V_per_m2": 6.97, "asymmetry": 0.39, "isotope": "137Ba", "quadrupole_coupling_size_MHz": 39.8, "highest_NQR_line_MHz": 20.4}, "Ba3": {"Vzz_1e21_V_per_m2": 7.17, "asymmetry": 0.14, "isotope": "137Ba", "quadrupole_coupling_size_MHz": 40.9, "highest_NQR_line_MHz": 20.5}, "Sn": {"Vzz_1e21_V_per_m2": -19.6, "asymmetry": 0.28}, "Bi1": {"Vzz_1e21_V_per_m2": 124, "asymmetry": 0.11, "Vzz_axis": "towards a neighbouring Bi", "isotope": "209Bi", "quadrupole_coupling_size_MHz": 1264, "highest_NQR_line_MHz": 210}, "Bi2": {"Vzz_1e21_V_per_m2": -58.1, "asymmetry": 0.2, "Vzz_axis": "at 77° to its shortest bond (to Sn)", "isotope": "209Bi", "quadrupole_coupling_size_MHz": 593, "highest_NQR_line_MHz": 98.5}, "Bi3": {"Vzz_1e21_V_per_m2": 65.5, "asymmetry": 0.03, "Vzz_axis": "towards a neighbouring Sn", "isotope": "209Bi", "quadrupole_coupling_size_MHz": 668, "highest_NQR_line_MHz": 111}}}, "structure": {"cell": {"a": 17.713, "b": 4.889, "c": 13.483, "beta": 126.32}, "sites": [["Ba", "2a", 0, 0, 0], ["Ba", "4i", 0.3201, 0, 0.4265], ["Ba", "4i", 0.3686, 0, 0.1808], ["Sn", "4i", 0.3542, 0, 0.7063], ["Bi", "2c", 0, 0, 0.5], ["Bi", "4i", 0.0458, 0, 0.2975], ["Bi", "4i", 0.3078, 0, 0.8812]], "relaxed_in": "r²SCAN+rVV10", "starting_structure": "a calculated one from the Alexandria database"}, "ground_state": {"method": "r²SCAN+rVV10", "program": "dft", "energy_above_hull_meV_per_atom": 68, "magnetic_order": "none"}, "notes_on_the_results": {"notes": ["By Löwdin's projections, Bi1's p orbital along the axis of Vzz holds 0.80 electrons, and the two across it 1.37 each on average; Bi2's p orbital along the axis of Vzz holds 1.33 electrons, and the two across it 1.05 each on average; Bi3's p orbital along the axis of Vzz holds 1.01 electrons, and the two across it 1.36 each on average. These counts move charge from anions to cations, so they compare only between sites with like neighbours, and to about 0.03 electron. In our tests such counts followed large changes of a gradient, but not always those of about 10%.", "At Ba1, Ba2, Ba3 and Sn, a coarser mesh of k-points may change the gradient by up to a quarter, or by 0.04 × 10²¹ V/m² where it is small.", "Where the asymmetry is near 1, Vzz's sign and axis say little."]}, "run_times": {"this_property": ["r²SCAN+rVV10 single point with electric field gradients, 2 runs (12 atoms, 800 eV cutoff): 57 s (200 k-points) and 1.8 min (432 k-points) on 16 vCPUs (Intel Xeon).", "r²SCAN+rVV10 single point (12 atoms, 200 k-points): 36 s on 16 vCPUs (Intel Xeon).", "Together these used 53 vCPU-minutes."]}}